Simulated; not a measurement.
{"reaction": "[VOF(H₂O)₄]⁺ + e⁻ ⇌ [VF(OH)₂(H₂O)₃]", "what": "Reduction of V(IV) with 1 × fluoride, at a net charge of +1, to V(III), with no proton", "ligand": {"name": "fluoride", "as_a_neutral_molecule": "HF", "SMILES_without_its_movable_protons,_and_with_its_donors_numbered": "[F-:1]"}, "about": "An equilibrium in water at 25 °C and infinite dilution, of the sort that decides what wet etches, cleans and polishes dissolve and keep in solution. A complex here has one central atom, and is given in its lowest form found, with whatever number of bound waters that has. Ions and ligands are crossed to fill series, so many of these species would really precipitate, polymerise or react further, or form too slowly to be seen, and none of that is considered.", "series": ["Reduction of M(IV) with 1 × fluoride, at a net charge of +1, to M(III), with no proton", "Reduction of V(IV) with 1 × L, at a net charge of +1, to V(III), with no proton", "Reduction of V(IV) with n × fluoride, at a net charge of +2 − n, to V(III), with no proton", "Reduction of V(IV) with 1 × fluoride, at a net charge of q, to V(III), with no proton"], "method": {"solvent": "There are two models of the water, both inside a continuum. The fuller one gives each solute 12 explicit outer waters, beyond any that are bound to its centre. The other has no outer waters. The continuum has no hydrogen bonds, and hydrates small or highly charged ions too weakly, so without outer waters a reaction that neutralises charge is often too favourable by many powers of ten.", "structures": "The learned potential OrbMol-v2, with a cheap continuum and corrections from DFT, searched the number of bound waters, the donors, the protons' places, the shape and the conformation. The lowest forms were then relaxed in B3LYP-D4 by PySCF, in C-PCM water with SMD's radii, with def2-SVP on H to F, def2-TZVP on heavier atoms (less the main groups' f functions), and diffuse functions on N, chalcogens and halogens. They were ranked by their free energy in ωB97M-V, the main method, less 8 kJ/mol for each bound water, which is our estimate of its gain from outer waters. The lowest was given outer waters, as were any close second and any likely form with one or two more bound waters, which may last only among outer ones. The lowest of those was then taken, by that method and the potential's vibrations, or by DFT's own where those were in doubt. It's used in every method. The model with no outer waters uses the form from which that cluster was begun, which needn't be its own lowest. Except under its clusters, a species is described below as it is with no outer waters.", "outer_waters": "The learned potential searched about 250 arrangements of the outer waters on that form, and B3LYP-D4 relaxed the whole of the likeliest cluster in which the solute keeps its protons and ligands. Its vibrations are from one-sided differences of DFT's forces, less the potential's estimate of their anharmonic error. A solute X has the chemical potential of X(H₂O)₁₂, less that of (H₂O)₁₂ at a twelfth of the liquid's concentration. One minimum so stands for the liquid's many arrangements. Bound waters may come off as it relaxes, which leaves more than 12 outer ones, and those further ones are subtracted at water's own chemical potential. The solute's conformation isn't searched again among the waters, so it may keep an inner hydrogen bond that they would really open. A free ligand, or an ion with only water's ligands, usually has the mean of two or three independent searches. Any CCSD(T) value with outer waters is ωB97M-V's, plus what CCSD(T) changes in the reaction without them, in which each proton is for this counted as H₃O⁺ less H₂O. There is none if a species has another form among the waters.", "free_energies": "All methods share the terms for nuclear motion: a rigid rotor with B3LYP-D4's unscaled harmonic vibrations, from differences of its forces, with Grimme's free-rotor entropy for modes under about 100 cm⁻¹. Small imaginary wavenumbers, which waters' nearly free turns often give, count as real. The terms include the spin's multiplicity and the symmetry number, which for a complex and its clusters is that of its donors on the nearest ideal polyhedron, halved if it's chiral and its ligand isn't. A linear complex has the whole molecule's, if that is larger. Other forms, conformers and orbital degeneracy aren't counted. Solutes are at 1 mol/L, and water is the pure liquid.", "energies": "Final energies are single points by PySCF, in the def2-TZVPD basis with density fitting, in SMD's continuum of water at 25 °C, with SMD18's radii for Br and I and at least 2 Å for each metal. Elements past Kr have def2's scalar-relativistic core potentials, and there is no other relativity, no spin–orbit coupling and no counterpoise correction. The second continuum is C-PCM, with 1.2 times the van der Waals radii (1.32 Å for H, and at least 2.4 Å for metals) and no surface tensions. The values in a vacuum are on the same structures. There most ions with two or more negative charges don't bind their last electrons, which only the basis holds in. Open shells are unrestricted. Several fillings of the centre's open shell were tried where its levels lie close.", "water": "With outer waters, a water molecule's chemical potential is the step from (H₂O)₁₂ to (H₂O)₁₃, by the means of about 16 searches of each. Without them, it's that of one molecule in the continuum, at 55.34 mol/L.", "protons": "With outer waters, the proton's chemical potential is calculated, as the step from (H₂O)₁₂ to H⁺(H₂O)₁₂. Without them it isn't calculated: its hydration free energy is −1112.5 kJ/mol, which Tissandier and colleagues derived from measurements (as given by Kelly, Cramer and Truhlar, J. Phys. Chem. B 111, 408).", "electrons": "The electron is at the standard hydrogen electrode, with H₂ gas at 1 bar calculated in the same method.", "properties": "Charges, spins and Wiberg's bond orders are of ωB97M-V's orbitals in SMD, in intrinsic atomic orbitals that are built on the free atoms' Hartree–Fock orbitals. The frontier levels are that calculation's too, where the lowest empty one is often a diffuse state, and the dipole is about the centre of mass.", "tests": "Of 464 species that were searched again with twice the starts, 13 came out over 14 kJ/mol lower with outer waters, which is 2.5 powers of ten in a constant, and 13 as much higher. The largest fall was 25 kJ/mol. Of 925 searches of outer waters on ions that had several, 1 ended over 25 kJ/mol above their middle one, or the lower of two. Such a stray is left out, but wouldn't be noticed in a complex with a ligand, which nearly always has only one. In 189 reactions with no outer waters, ωB97M-V/def2-QZVPPD was 2.9 kJ/mol from the main method on average (4.2% of their free energies' mean size). In 189 reactions with no outer waters, ωB97M-V by Psi4 was 0.9 kJ/mol from the main method on average (1.3% of their free energies' mean size).", "runs": "The runs below include those on rival forms, whose warnings needn't apply to the forms that are used."}, "results": [{"model": "with 12 outer waters", "equation": "[VOF(H₂O)₄]⁺ + e⁻ ⇌ [VF(OH)₂(H₂O)₃]", "known_error": "Against 76 potentials that were measured, or follow from measured constants, ωB97M-V's values with 12 outer waters were 0.20 V off on average (34% of their mean size), with a mean error of +0.12. The other methods' average misses were: PBE0-D3(BJ) 0.19, r²SCAN-D4 0.31, CCSD(T) 0.08 (on 12). Between like-charged cases that differ only in the ion or the ligand, the 104 changes were off by 35% of their measured mean size, and 96% of the 83 of 0.2 V or more had the right sign. Within one oxidation state, the 46 changes were off by 14% of their measured mean size, and 100% of the 35 of 0.2 V or more had the right sign. The check of ωB97M-V, whose marks were 0.3 V, 50% and 85%, was passed. For the 4 with this case's charges, the mean error was +0.19. For the 3 with this ion, the mean error was +0.43. Too few have this ligand to give an error for those.", "scatter": "Independent searches of one solute's outer waters scatter by about 6 kJ/mol, which here is a standard deviation of about 0.08 in the value.", "standard potential against the hydrogen electrode, in V": {"ωB97M-V": 0.34, "PBE0-D3(BJ)": 0.27, "r²SCAN-D4": -0.11}, "agreement": "The 3 methods differ in sign, and span 0.45, or 132% of ωB97M-V's value. They share the structures and the model of the water, whose errors aren't in that spread."}, {"model": "with no outer waters", "equation": "[VOF(H₂O)₄]⁺ + e⁻ ⇌ [VF(OH)₂(H₂O)₃]", "known_error": "Against 76 potentials that were measured, or follow from measured constants, ωB97M-V's values with no outer waters were 0.47 V off on average (83% of their mean size), with a mean error of +0.43. The other methods' average misses were: PBE0-D3(BJ) 0.36, r²SCAN-D4 0.27, LC-ωPBE-D3(BJ) 0.44, CCSD(T) 0.29 (on 12). Between like-charged cases that differ only in the ion or the ligand, the 104 changes were off by 29% of their measured mean size, and 99% of the 83 of 0.2 V or more had the right sign. Within one oxidation state, the 46 changes were off by 18% of their measured mean size, and 100% of the 35 of 0.2 V or more had the right sign. The check of ωB97M-V, whose marks were 0.3 V, 50% and 85%, was missed. For the 4 with this case's charges, the mean error was +0.48. For the 3 with this ion, the mean error was +0.51. Too few have this ligand to give an error for those.", "standard potential against the hydrogen electrode, in V": {"ωB97M-V": 0.36, "PBE0-D3(BJ)": 0.12, "r²SCAN-D4": -0.23, "LC-ωPBE-D3(BJ)": 0.17}, "agreement": "The 4 methods differ in sign, and span 0.59, or 164% of ωB97M-V's value. They share the structures and the model of the water, whose errors aren't in that spread.", "in_another_continuum": {"ωB97M-V in C-PCM": 0.45}}], "free_energy's_parts_kJ_per_mol, with H₂ as the reductant": {"ωB97M-V energy in a vacuum": 876.1, "ωB97M-V SMD solvation": 229.1, "the protons' cited hydration": -1112.5, "B3LYP-D4 nuclear motion, with spin and symmetry": -27.8, "total with no outer waters": -35.2, "ωB97M-V change to the model with outer waters": 2.6, "total with 12 outer waters": -32.6}, "species": [{"species": "[VOF(H₂O)₄]⁺", "spin": "doublet", "spins_tried": ["doublet"], "ωB97M-V_⟨S²⟩": 0.766, "coordination_number": 6, "shape": "distorted octahedral", "opposite_each_other": ["F and H₂O", "H₂O and H₂O", "H₂O and O"], "bonds_to_the_centre": [{"donor": "F", "B3LYP-D4_lengths_Å": [1.846], "ωB97M-V_bond_orders": [0.58]}, {"donor": "O", "B3LYP-D4_lengths_Å": [1.585], "ωB97M-V_bond_orders": [2.09]}, {"donor": "H₂O", "B3LYP-D4_lengths_Å": [2.065, 2.091, 2.11, 2.278], "ωB97M-V_bond_orders": [0.33, 0.31, 0.28, 0.16]}], "ωB97M-V_charges_e": {"V": 1.47, "F": -0.62, "H₂O, on average": 0.17, "O": -0.52}, "ωB97M-V_spin_on_the_centre": 1.11, "most_positive_proton": {"on": "O", "ωB97M-V_charge_e": 0.448, "B3LYP-D4_bond_length_Å": 0.972}, "ωB97M-V_levels_eV": {"highest filled": -10.184, "lowest empty": 0.2}, "ωB97M-V_dipole_D": 13.73, "ωB97M-V_SMD_solvation_energy_kJ_per_mol": -392.1, "B3LYP-D4_zero_point_energy_kJ_per_mol": 274.9, "symmetry_number": 1, "searched": {"relaxations by the learned potential": 396, "constitutions ranked by DFT": 20, "forms that DFT began to relax": 14}, "other_forms": [{"form": "[VOF(H₂O)₃]⁺", "spin": "doublet", "shape": "square pyramidal", "donors": {"F": 1, "O": 1, "H₂O": 3}, "free_energy_above_it_with_no_outer_waters_kJ_per_mol": {"ωB97M-V": 9.5, "PBE0-D3(BJ)": 4.7, "r²SCAN-D4": 10.3, "LC-ωPBE-D3(BJ)": 4.4}}], "B3LYP-D4_harmonic_wavenumbers_cm⁻¹": "37 85 123 131 135 138 168 175 193 198 219 245 257 267 344 365 383 395 447 452 492 546 571 671 674 688 1039 1575 1578 1584 1593 3727 3730 3738 3756 3802 3803 3810 3831", "B3LYP-D4_atoms_Å": "V 0.000 0.000 0.000; F 0.107 1.404 1.194; O -0.098 1.704 -1.509; O 2.027 0.259 -0.443; O -0.332 -0.970 -1.845; O 0.213 -1.337 0.824; O -2.054 0.175 0.131; H -0.329 -1.941 -1.802; H 2.512 -0.544 -0.697; H -0.655 1.608 -2.299; H -2.395 0.974 0.567; H -2.571 0.059 -0.684; H 2.199 0.913 -1.143; H 0.257 -0.733 -2.582; H -0.345 2.558 -1.119", "its_clusters_with_outer_waters": [{"hydrogen_bonds_given_to_the_outer_waters": 8, "hydrogen_bonds_taken_from_them": 3, "ωB97M-V_charge_on_them_e": 0.5, "B3LYP-D4_bonds_to_the_centre_Å": {"F": [1.89], "O": [1.591], "H₂O": [2.027, 2.058, 2.105, 2.31]}, "ωB97M-V_chemical_potential_less_that_with_no_outer_waters_kJ_per_mol": -31.6}], "the_first_cluster's_B3LYP-D4_atoms_Å": "V 0.000 0.000 0.000; F 0.265 1.341 1.305; O 0.487 1.664 -1.527; O 2.013 -0.235 -0.035; O -0.165 -1.017 -1.836; O -0.385 -1.292 0.845; O -1.915 0.713 -0.244; H 0.118 -1.973 -1.750; H 2.426 -0.762 -0.776; H -0.287 2.033 -2.018; H -2.071 1.704 -0.174; H -2.332 0.443 -1.093; H 2.596 0.562 0.136; H 0.423 -0.649 -2.554; H 1.005 2.442 -1.210; O 3.022 -1.636 -2.066; H 4.003 -1.682 -2.169; H 2.677 -1.063 -2.786; O 0.425 0.700 -5.970; H 0.521 1.634 -6.210; H -0.550 0.560 -5.861; O -0.119 3.954 1.219; H -0.141 4.394 2.082; H 0.015 2.991 1.397; O -1.708 2.566 -2.915; H -2.172 1.713 -3.031; H -1.556 2.906 -3.810; O 3.550 1.872 0.438; H 4.389 1.831 -0.046; H 3.065 2.643 0.059; O -2.365 3.321 -0.277; H -2.132 3.374 -1.225; H -1.603 3.706 0.214; O 0.980 -3.406 -1.629; H 0.836 -4.018 -2.367; H 1.837 -2.956 -1.825; O 1.541 0.130 -3.563; H 1.159 0.358 -4.449; H 1.373 0.902 -2.981; O 5.755 -1.807 -2.235; H 6.067 -2.336 -2.987; H 6.187 -0.946 -2.350; O -2.588 -0.176 -2.819; H -1.783 -0.699 -2.595; H -3.336 -0.791 -2.767; O 1.899 3.807 -0.567; H 2.102 4.582 -1.112; H 1.232 4.093 0.104; O -2.233 0.169 -5.600; H -2.395 0.064 -4.635; H -2.821 0.889 -5.875"}, {"species": "[VF(OH)₂(H₂O)₃]", "spin": "triplet", "spins_tried": ["triplet"], "ωB97M-V_⟨S²⟩": 2.008, "coordination_number": 6, "shape": "octahedral", "opposite_each_other": ["F and OH", "H₂O and H₂O", "H₂O and OH"], "bonds_to_the_centre": [{"donor": "F", "B3LYP-D4_lengths_Å": [1.923], "ωB97M-V_bond_orders": [0.46]}, {"donor": "OH", "B3LYP-D4_lengths_Å": [1.882, 1.908], "ωB97M-V_bond_orders": [0.73, 0.65]}, {"donor": "H₂O", "B3LYP-D4_lengths_Å": [2.137, 2.14, 2.244], "ωB97M-V_bond_orders": [0.27, 0.27, 0.2]}], "ωB97M-V_charges_e": {"V": 1.44, "F": -0.7, "H₂O, on average": 0.14, "OH, on average": -0.57}, "ωB97M-V_spin_on_the_centre": 1.98, "most_positive_proton": {"on": "O", "ωB97M-V_charge_e": 0.434, "B3LYP-D4_bond_length_Å": 0.971}, "ωB97M-V_levels_eV": {"highest filled": -8.69, "lowest empty": 0.594}, "ωB97M-V_dipole_D": 7.48, "ωB97M-V_SMD_solvation_energy_kJ_per_mol": -163.1, "B3LYP-D4_zero_point_energy_kJ_per_mol": 265.2, "symmetry_number": 1, "searched": {"relaxations by the learned potential": 132, "constitutions ranked by DFT": 3, "forms that DFT began to relax": 7}, "other_forms": [{"form": "[VF(OH)₂(H₂O)₂]", "spin": "triplet", "shape": "trigonal bipyramidal", "donors": {"F": 1, "OH": 2, "H₂O": 2}, "free_energy_above_it_with_no_outer_waters_kJ_per_mol": {"ωB97M-V": -5.4, "PBE0-D3(BJ)": -12.0, "r²SCAN-D4": -5.7, "LC-ωPBE-D3(BJ)": -10.7}}], "B3LYP-D4_harmonic_wavenumbers_cm⁻¹": "44 94 123 126 133 145 155 162 191 207 216 222 256 305 314 333 362 383 418 447 464 524 542 574 593 609 687 698 1555 1571 1580 3747 3748 3756 3786 3795 3820 3822 3837", "B3LYP-D4_atoms_Å": "V 0.000 0.000 0.000; F 0.438 -1.629 0.923; O 1.986 0.227 -0.762; O -0.407 1.848 -0.244; O -0.482 -0.754 -1.656; O 0.865 0.738 1.935; O -1.975 -0.200 0.792; H -1.409 -1.024 -1.733; H -2.385 0.628 1.092; H 0.442 1.528 2.308; H 0.345 2.405 -0.495; H 2.175 -0.293 -1.561; H 2.698 0.012 -0.137; H -2.058 -0.820 1.535; H 0.830 0.062 2.631", "forms_compared_with_outer_waters": {"about": "Each is from its own search, and as DFT left it. Their free energies are by ωB97M-V and the learned potential's vibrations, and are unsure by about 10 kJ/mol. ", "forms": [{"form": "[VF(OH)₂(H₂O)₃]", "spin": "triplet", "shape": "octahedral", "donors": {"F": 1, "H₂O": 3, "OH": 2}, "free_energy_kJ_per_mol": 0}, {"form": "[VF(OH)₂(H₂O)₂]", "spin": "triplet", "shape": "trigonal bipyramidal", "donors": {"F": 1, "OH": 2, "H₂O": 2}, "free_energy_kJ_per_mol": 5}]}, "its_clusters_with_outer_waters": [{"hydrogen_bonds_given_to_the_outer_waters": 7, "hydrogen_bonds_taken_from_them": 7, "ωB97M-V_charge_on_them_e": -0.03, "B3LYP-D4_bonds_to_the_centre_Å": {"F": [1.97], "OH": [1.91, 1.924], "H₂O": [2.121, 2.134, 2.15]}, "ωB97M-V_chemical_potential_less_that_with_no_outer_waters_kJ_per_mol": -36.1}], "the_first_cluster's_B3LYP-D4_atoms_Å": "V 0.000 0.000 0.000; F 0.360 -1.530 1.187; O 2.070 0.137 -0.499; O -0.403 1.706 -0.791; O -0.277 -1.083 -1.549; O 0.480 1.082 1.795; O -2.044 -0.084 0.563; H -1.204 -1.160 -1.861; H -2.392 0.818 0.757; H 0.625 2.051 1.638; H 0.353 2.242 -1.070; H 2.194 -0.032 -1.462; H 2.591 -0.549 -0.003; H -2.187 -0.642 1.366; H 1.316 0.770 2.225; O 1.599 -0.123 -3.166; H 1.947 -0.758 -3.809; H 0.802 -0.550 -2.739; O 2.847 0.266 2.913; H 3.140 -0.451 2.314; H 3.506 0.968 2.804; O 1.721 2.656 -3.203; H 2.246 2.954 -3.961; H 1.680 1.675 -3.288; O 1.049 3.686 1.260; H 1.714 3.492 0.550; H 1.551 4.117 1.967; O 3.435 -3.676 -0.904; H 4.017 -3.318 -1.591; H 2.519 -3.609 -1.279; O 0.858 -3.502 -1.749; H 0.708 -3.777 -2.666; H 0.439 -2.598 -1.676; O -2.480 2.630 0.630; H -2.189 3.046 1.455; H -1.649 2.492 0.102; O -2.895 -0.998 -2.641; H -3.554 -1.105 -1.939; H -2.749 -0.021 -2.705; O -2.188 1.636 -2.796; H -2.867 2.289 -2.571; H -1.523 1.688 -2.054; O 2.999 -1.845 1.078; H 3.257 -2.538 0.420; H 2.029 -1.957 1.206; O 2.825 2.853 -0.646; H 2.697 1.900 -0.453; H 2.505 2.925 -1.576; O -1.861 -1.899 2.600; H -0.947 -1.892 2.232; H -1.779 -1.526 3.491"}], "run_times": ["a search by a learned potential (OrbMol-v2, with a cheap continuum), with single points by B3LYP-D4 in C-PCM water in PySCF, 2 runs (3 to 18 atoms): 18 to 183 s each on 8 vCPUs (AMD EPYC).", "relaxation of the likeliest forms by B3LYP-D4 in C-PCM water, in PySCF, 4 runs (12 to 15 atoms): 150 to 625 s each on 8 vCPUs (AMD EPYC, Intel Xeon).", "a search by a learned potential (OrbMol-v2, with a cheap continuum), with single points and forces by B3LYP-D4 in C-PCM water in PySCF, 3 runs (15 atoms): 135 to 254 s each on 8 vCPUs (AMD EPYC, Intel Xeon).", "relaxation of the likeliest forms by B3LYP-D4 in C-PCM water, in PySCF (3 atoms): 17 s on 4 vCPUs (AMD EPYC).", "vibrations by B3LYP-D4 in C-PCM water, in PySCF, 2 runs (2 to 3 atoms): 5 to 7 s each on 4 vCPUs (AMD EPYC).", "def2-TZVPD single points in PySCF, in four functionals in SMD water, and in ωB97M-V also in C-PCM and a vacuum, 9 runs (2 to 15 atoms): 5 to 811 s each on 4 vCPUs (AMD EPYC).", "vibrations by B3LYP-D4 in C-PCM water, in PySCF, 4 runs (12 to 15 atoms): 103 to 310 s each on 16 vCPUs (AMD EPYC).", "a search of outer waters by a learned potential (OrbMol-v2, with a cheap continuum), 3 runs (48 to 51 atoms): 701 to 1,141 s each on 32 vCPUs (AMD EPYC).", "relaxation with outer waters by B3LYP-D4 in C-PCM water, in PySCF, 3 runs (48 to 51 atoms): 1,122 to 1,535 s each on 16 vCPUs (AMD EPYC).", "vibrations with outer waters by B3LYP-D4 in C-PCM water, in PySCF, 6 runs (51 atoms): 1,185 to 1,749 s each on 32 vCPUs (AMD EPYC, Intel Xeon).", "def2-TZVPD single points in PySCF, in three functionals in SMD water, 3 runs (48 to 51 atoms): 1,252 to 1,618 s each on 16 vCPUs (AMD EPYC, Intel Xeon).", "relaxation by B3LYP-D4 in C-PCM water, in PySCF (2 atoms): 17 s on 4 vCPUs (AMD EPYC)."]}